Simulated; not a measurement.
{"formula": "Ca4Bi2O", "space_group": "I4/mmm", "property": "pair of antisites", "of": {"defect": "Bi and Ca on each other's sites", "charge": 0}, "method": {"name": "r²SCAN+rVV10 supercell, relaxed in a fixed cell", "program": "dft", "known_error": "It wasn't checked against measurement; in seven tests a larger cell changed it by up to 0.34 eV, and may change it by more where the two atoms aren't neighbours or leave their sites."}, "notes": ["Two nearby atoms of unlike elements, from among Bi and Ca, were exchanged in a supercell of 63 atoms that repeats every 12.9 Å, and all atoms were relaxed in the fixed cell.", "Only the neutral defect was calculated, though in a crystal with a gap a charged one may cost less.", "An element's sites are numbered in the order in which the structure lists them.", "The values leave out spin–orbit coupling.", "The remaining notes are on the crystal's structure and ground state.", "Without spin–orbit coupling, the gap in r²SCAN+rVV10 of a compound of Pb, Bi or Po can be far wider than the real one, as it is in PbTe and Bi₂Te₃.", "With spin–orbit coupling a gap in r²SCAN+rVV10 is usually too narrow, so it needn't be nearer the real one than the gap without."], "values": {"energy_to_exchange_two_nearby_atoms_eV": 7.22}, "structure": {"cell": {"a": 4.716, "c": 16.418}, "sites": [["Ca", "4c", 0, 0.5, 0], ["Ca", "4e", 0, 0, 0.1631], ["Bi", "4e", 0, 0, 0.3594], ["O", "2a", 0, 0, 0]], "relaxed_in": "r²SCAN+rVV10", "starting_structure": "a calculated one from the Materials Project"}, "ground_state": {"method": "r²SCAN+rVV10", "program": "dft", "energy_above_hull_meV_per_atom": 0, "magnetic_order": "none"}, "notes_on_the_results": {"notes": ["The cheapest pair that stays exchanged is Bi–Ca2 (3.22 Å), whose exchange takes 7.22 eV.", "The mean distance to the atoms that were nearest to each site goes from 3.32 to 3.54 Å with Ca on Bi's site and from 2.68 to 3.12 Å with Bi on Ca2's site. The only distance that shortens by 0.4 Å or more, to under 3.6 Å, is Ca–O, from 2.68 to 2.17 Å. One O atom moves by 0.7 Å.", "It has a moment of 2.00 μB. The crystal's gap in r²SCAN+rVV10 is 1.15 eV, and the swap leaves 3.0 electrons in it, about 0.6 eV above the valence band (from 0.3 to 0.9 eV in this cell). In so small a cell, the swap's energy can lie 0.5 eV from a lone one's.", "A learned potential (PET-OMat) gave DFT its first guesses, and found no other low minimum by pushing the atoms around this pair, leaving aside any in which it goes back. Also relaxed: Bi–Ca1 (5.76 Å), 0.11 eV higher. Bi–Ca1 (6.35 Å) doesn't count, since on relaxing one of the two atoms goes back to its own site, or to another site of its element, or a like atom takes the site that it left. Bi–Ca1 (3.30 Å) and Bi–Ca2 (3.36 Å) don't count, since in that potential one of the two atoms goes back to its own site."]}, "run_times": {"this_property": ["The learned potential PET-OMat, relaxations of a supercell with an antisite pair, 2 runs (63 atoms): 49 s (2 defect positions) and 91 s (3 defect positions) on 16 vCPUs (AMD EPYC).", "r²SCAN+rVV10 relaxation in a fixed cell, 7 runs (63 atoms, 4 k-points): from 2.6 min (7 steps) to 44 min (50 steps) on 16 vCPUs, summing to 99 min.", "r²SCAN+rVV10 single point, 11 runs (63 atoms): from 80 s (16 k-points) to 8.4 min (4 k-points, spin-polarised) on 16 vCPUs, summing to 52 min.", "r²SCAN+rVV10 single point (7 atoms, 144 k-points): 16 s on 4 vCPUs (Intel Xeon).", "Together these used 41 vCPU-hours.", "Its runs, timed or not, include those on the perfect crystal."]}}